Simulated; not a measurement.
{"formula": "ScMgBi2", "space_group": "R3m", "property": "orbital make-up of the electronic states", "method": {"name": "r²SCAN+rVV10, with Löwdin's projections of the states", "program": "our DFT code", "known_error": "In our tests on 61 crystals, our DFT code and VASP agreed within 0.05 eV on a centre and 1 point on a share nine times in ten, but another choice of orbitals often changes a share by 10 to 60% of itself, and typically moves a centre by 0.1 eV, or by 0.3 for an early metal's d and 0.7 for a metal's p."}, "notes": ["Our DFT code projects the states on free atoms' orbitals, made orthogonal by Löwdin's method, and our own script averages over energy, so counts and shares are approximate.", "A shell's centre is the mean energy of the middle 80% of its filled states, over all its element's atoms, and its marks are the means around their 10% and 90% points. Its count includes its share of the bonds, so a formally empty shell has one too.", "Energies are from the Fermi level, and states are counted down to −17 eV. A shell may have gaps between its marks, so its centre is a mean and needn't be a level. Weight in a distant band can pull a mark far out, and the centre too.", "Densities of states are of both spins, and are converged to about 5%, except beside narrow peaks and in dips. Those at the Fermi level are averaged over about 0.1 eV, so beside a steep edge they take in its tail.", "The rest of the states lies in shells that aren't named, such as most elements' outer s, or in no orbital, as between the atoms. Most metals' empty p shells aren't projected on, so their neighbours' counts and shares take in part of that weight.", "The d shell of Sc is wide enough to take in part of the neighbours' states, so its weight in the filled states and at the Fermi level can be too high.", "These states are calculated without spin–orbit coupling, which would split Bi 6p."], "values": {"filled_shells": {"Sc 3d": {"electrons_per_atom": 1.8, "centre_eV": -1.78, "lower_mark_eV": null, "upper_mark_eV": -0.3}, "Bi 6s": {"electrons_per_atom": 1.8, "centre_eV": -10.86, "lower_mark_eV": -11.6, "upper_mark_eV": -8.6}, "Bi 6p": {"electrons_per_atom": 4.1, "centre_eV": -2.41, "lower_mark_eV": -4.3, "upper_mark_eV": -0.6}}, "states_at_the_fermi_level_per_eV_per_atom": 0.49, "mean_states_per_eV_per_atom_in_ranges_from_the_fermi_level": {"−1.5 to 0 eV": 0.52, "−0.3 to 0 eV": 0.57, "0 to 0.3 eV": 0.34, "0 to 1.5 eV": 0.43}, "shares_at_the_fermi_level_percent": {"Bi 6p": 61, "Sc 3d": 29, "Bi 6s": 3, "the rest": 7}, "states_at_the_fermi_level_per_eV_per_atom_of_its_element": {"Sc 3d": 0.56, "Bi 6s": 0.032, "Bi 6p": 0.59}}, "structure": {"cell": {"a": 4.399, "c": 19.93}, "sites": [["Sc", "3a", 0, 0, 0], ["Mg", "3a", 0, 0, 0.1701], ["Bi", "3a", 0, 0, 0.4136], ["Bi", "3a", 0, 0, 0.5877]], "relaxed_in": "r²SCAN+rVV10", "starting_structure": "a calculated one from the Alexandria database"}, "ground_state": {"method": "r²SCAN+rVV10", "program": "our DFT code", "energy_above_hull_meV_per_atom": 118, "magnetic_order": "none"}, "notes_on_the_results": {"notes": ["Part of Sc 3d lies far down, among the s bands, which pull its lower mark down to −6.2 eV, so that isn't given as a value.", "Within 1.5 eV of the Fermi level the density of states, per eV and atom and averaged over about 0.1 eV, is highest (1.31) at +1.40 eV. Within 1.5 eV of the Fermi level it is lowest (0.14) at +0.70 eV."]}, "run_times": {"this_property": ["Our DFT code, r²SCAN+rVV10 single point with density of states (4 atoms, 10×10×10 k-mesh, 18×18×18 k-mesh for the density of states): 18 s on 16 vCPUs (AMD EPYC)."]}}